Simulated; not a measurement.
{"defect": "a vacancy of Si", "passivant": "3 H", "place": "2.3 Å into the 4H-SiC from interface 1, 4H-SiC(11-20) under SiO₂", "stack": "SiO₂ on 4H-SiC(11-20)", "series": ["H at one Si vacancy (at Si139, a vacancy of Si) in a stack of SiO₂ on 4H-SiC(11-20), by the number of passivating atoms"], "model": "The clean cell has 247 atoms and is 10.7 × 10.1 Å in the plane. It repeats 15 Å of 4H-SiC and 11 Å of amorphous SiO₂, with no vacuum. In the plane the 4H-SiC has r²SCAN's lattice constant (a = 3.078 Å). The film is one small, fully bonded network of about 2.2 g/cm³, which stands in for the glass. Interface 1 has seven Si–O, four C–Si and three C–O bonds to the film. Interface 2 has seven Si–O, five C–Si and two C–O bonds to the film. The cell is one of 48 networks that were annealed by switching bonds under a model of springs, with four H atoms on chosen sorts of site. The learned potential PET-MAD relaxed the lowest, and r²SCAN chose among eight for a low energy, a clean gap, a small field in the channel and a usual density. The cell was aged until 47 anneals and pushes with PET-MAD proposed nothing that r²SCAN put 0.01 eV lower. r²SCAN then relaxed its atoms and its period. A real interface has many local structures, and this is only one.", "method": "Plane-wave PAW DFT in our DFT code, with waves that fade out about a cutoff of 510 eV and end at 561, the one k-point (¼, ¼, ¼) and 0.01 eV of Gaussian smearing. The meta-GGA r²SCAN and the screened hybrid HSE06 each relaxed all the atoms, at a fixed lattice. The learned potential PET-MAD, which knows no charge, relaxed 84 starts of the bare defect and 60 with the passivant, and proposed their forms. Rough neutral single points, and then the relaxed states' orbitals, suggested which charges could be stable with the Fermi level between about -0.3 and 3.4 eV on HSE06's scale below. No charge past ±4 was tried, nor past ±2 in a cell that differs from the clean one only by an O atom or an added H. r²SCAN relaxed the likeliest forms, and any that were built by rule, with the charge +4, +2, +1, 0, −1, −2, −3 or −4 when bare and +3, +2, +1, 0 or −1 with the passivant. In each charge that the bare defect or the passivated one held, it also relaxed any new form among the lowest two that another learned potential found from those forms and 32 or more distortions. For the bare and the passivated defect that search had two rounds, whose starts and forms are counted together, repeats included. The second had more and other distortions, and handed up to twice as many forms to r²SCAN. HSE06 relaxed the lowest of them, and further starts. Each charge's lowest state was then solved again with a free spin and a search for lower electronic states. A charge counts only if it stays at the defect, and its periodic images are removed by this study's own solution of Komsa and Pasquarello's model for layered dielectrics. The single points are only of the charges that HSE06 holds. So small a cell can't show a shallow level. A layer's band edges are calculated apart, in the same functional on a k-mesh, and lined up by the potential at its inner atoms. They are the bulk material's, and lack a thin layer's confinement, though a monolayer's are those of the lone sheet. A crystal's have r²SCAN's shift from spin–orbit coupling, which nothing else has, and a glass's lie in the tails of its bands. No energy has vibrations or temperature.", "known_errors": "Against 10 measured activation energies of H₂'s reaction with dangling bonds and of the H's loss, with zero-point terms, HSE06 was 0.35 eV off on average (16% of their size). That missed our marks, but beat predicting no change between like cases. The others' mean misses were: HISS 0.36 eV (17%), r²SCAN 0.39 eV (18%). At the Si and Ge of a channel, its barriers counted from H₂ in the gas were on average 0.33 eV too low (21%), and its energies to free an H atom 0.48 eV too high (18%). Some of the measured barriers count from H₂ dissolved in the oxide, which could move that first error by 0.1 eV (6%) either way. Those are all in Si, SiGe, SiC or SiO₂, and no other material's, passivant's or step's energy was checked. r²SCAN's anharmonic X–H stretches were on average 2.6% from 12 measured ones, some of them on free surfaces. That failed our check, as it did no better between like cases than predicting no change. Against 10 measured levels of dangling bonds at Si and SiC under SiO₂, HSE06 was 0.58 eV off on average (28% of the gap). That failed our check, as it did no better between like cases than predicting no change. On Si its +1/0 levels were on average 0.31 eV too low (28%), and its 0/−1 levels 0.13 eV too high (12%). On SiC those of a C adatom over a second-layer C, which may not be the measured centre, were 2.01 eV too high (62%). On the hollow site, which was tried afterwards, its +1/0 level was 0.43 eV too low (13%), and its 0/−1 level 0.92 eV too high (28%). Against 46 measured levels of main-group defects in bulk crystals, placed in the middle of such stacks' channels, HSE06 gave a value for 43, and was 0.13 eV off on average (7% of the gap). That missed our marks, but beat predicting no change between like cases. Against 24 measured levels of transition metals placed likewise, HSE06 was 0.18 eV off on average (13% of the gap). That passed our check. Against 9 measured levels in insulators, which are less surely assigned, HSE06 gave a value for 7, and was 0.54 eV off on average (8% of the insulator's calculated gap), mostly too low. That missed our marks, but beat predicting no change between like cases. Against 36 measured valence offsets at insulators, HSE06 was 0.73 eV off on average (36% of their size), mostly too low. That missed our marks, but beat predicting no change between like cases. HSE06's isotropic hyperfine couplings were a median of 22% from 9 measured ones. That missed our marks, but beat predicting no change between like cases. A 4×4 k-mesh moved r²SCAN's formation energies of seven defects by up to 0.03 eV (about 1%) in a stack on Si that is 12 Å wide, and a Si vacancy's by 0.18 eV (about 5%) in one of 11 Å. The search for forms had one round unless the method says two, and it can miss a lower one, above all in a glass. After one round, a harder search put some charge over 0.1 eV lower in r²SCAN in 18 of 70 random defects, by 0.55 eV on average (19% of those formation energies) and up to 1.3. After two, a third round did so in 8 of 50 others, by 0.47 eV on average (23% of those formation energies) and up to 1.0. A state with fewer than two unpaired electrons had our DFT code's light search for lower electronic states, and its standard one lowered none of 180 such states. In 139 defects, VASP's r²SCAN levels on the same structures differed by 0.02 eV on average (0.8% of the first layer's HSE06 gap). In 73 cases drawn at random, a wider search from another seed found a passivated form over 0.1 eV lower in r²SCAN for 21, by up to 3.44 eV (74% of its binding energy). In 69 cases, VASP's r²SCAN binding energy on the same structures differed by 0.03 eV on average (0.5%).", "notes": ["The lone interstitial: In HSE06's charge +1 it brings the new bonds Si85–H248 and C104–H248. In HSE06's charge −1 it brings the new bonds Si89–H248, Si101–H248, Si103–H248 and Si121–H248.", "Bare: In HSE06's charge +2, +1, 0 and −1 a neighbouring C has moved into the vacant site and left its own, which makes another defect. So a level between such a charge and another joins two different defects.", "Bare: In charge −1 the atoms ended in different forms in HSE06 and r²SCAN, so part of their difference is one of structure.", "Bare: In HSE06's charge +2 and +1 the defect's rebonding has left Si145 short of a bond, about 4 Å away and 0.3 Å into the 4H-SiC from interface 1, 4H-SiC(11-20) under SiO₂. A carrier on such an atom counts as staying at the defect, but the place given and the model of the images don't follow it there. ", "Bare: HSE06's charge 0 has opposed spins, and is a broken-symmetry state.", "Bare: In r²SCAN charge −1 has another spin than in HSE06.", "With the passivant: At a level outside the gap of 4H-SiC, one of the two charges would in time give its carrier to those bands. It stays at the defect here, since this thin cell's gap is wider or its own atoms hold it.", "The interstitial H that some binding energies count from isn't at the named place in every charge. In HSE06 its charge −1 lies 5.3 Å into the 4H-SiC."], "conventions": "Edges, levels and orbitals count from each functional's own valence edge of 4H-SiC, where that layer comes nearest to the bare defect, though a lone interstitial inside that layer counts from the edge at its own place. A built-in field makes that edge vary with depth, which moves any energy that changes the charge. A binding energy is what it takes to remove the passivant, and a reaction energy is negative where passivation gives energy off. An energy at an edge or at mid-gap has the Fermi level there in 4H-SiC, and each defect in its lowest held charge. Atoms keep their numbers in the clean stack, added ones follow those, and z runs across the layers. Each near atom is at its periodic image nearest the defect, so a bond may cross the cell's edge. An IAO charge is an atom's charge in our DFT code's intrinsic atomic orbitals.", "band_edges_eV": {"HSE06": {"4H-SiC": {"valence": 0.0, "conduction": 3.13}, "amorphous SiO₂": {"valence": -2.4, "conduction": 5.07}}, "HISS": {"4H-SiC": {"valence": 0.0, "conduction": 3.67}, "amorphous SiO₂": {"valence": -2.72, "conduction": 5.82}}, "TASK": {"4H-SiC": {"valence": 0.0, "conduction": 2.96}, "amorphous SiO₂": {"valence": -2.22, "conduction": 6.28}}, "r²SCAN": {"4H-SiC": {"valence": 0.0, "conduction": 2.6}, "amorphous SiO₂": {"valence": -1.99, "conduction": 4.37}}, "G₀W₀ from HSE06, in the bulk crystal, on HSE06's scale, with no like correction to the defect's levels": {"known_error": "G₀W₀'s edges aren't shown to be better than the hybrids'. It has no vertex terms or vibrations, its gap of Si is 1.41 eV, or 26% over the 1.12 measured at room temperature, and a start from r²SCAN made seven crystals' gaps 6 to 15% narrower.", "4H-SiC": {"valence": -0.68, "conduction": 3.01}}}, "binding_energy_eV": {"against 3 free H atoms": {"with both in charge +1": {"HSE06": 8.82, "HISS": 9.21}, "with both in charge 0": {"HSE06": 10.92, "HISS": 11.46, "r²SCAN": 11.28}, "with both in charge −1": {"HSE06": 11.89, "HISS": 12.42, "r²SCAN": 11.97}, "at the valence edge": {"HSE06": 7.95, "HISS": 8.03, "r²SCAN": 9.05}, "at mid-gap": {"HSE06": 10.71, "HISS": 11.13, "r²SCAN": 11.26}, "at the conduction edge": {"HSE06": 11.64, "HISS": 11.71, "r²SCAN": 11.59}}, "against 3 separate atoms of interstitial H, as found at one place 6.8 Å into the 4H-SiC": {"at the valence edge, where HSE06 gives that the charge +1": {"HSE06": 2.93, "r²SCAN": 5.14}, "at mid-gap, where HSE06 gives that the charge +1": {"HSE06": 10.39, "r²SCAN": 11.25}, "at the conduction edge, where HSE06 gives that the charge −1": {"HSE06": 8.13, "r²SCAN": 8.26}}}, "reaction_energy_at_mid-gap_eV": {"exchanging atoms with H₂ molecules": {"HSE06": -3.91, "HISS": -4.34, "r²SCAN": -4.26}}, "effect on the gap of 4H-SiC": {"bare, it has a deep level in the gap; with the passivant, it has a deep level in the gap": ["HSE06", "HISS", "TASK", "r²SCAN"]}, "lowest_held_charges_as_the_Fermi_level_rises_through_that_gap": {"bare": {"HSE06": ["+2", "+1", "0", "−1", "−2", "−3"], "HISS": ["+2", "+1", "0", "−1", "−2", "−3"], "TASK": ["+2", "+1", "0", "−2", "−3"], "r²SCAN": ["+2", "+1", "0", "−1", "−2"]}, "passivated": {"HSE06": ["0", "−1"], "HISS": ["0", "−1"], "TASK": ["0", "−1"], "r²SCAN": ["0", "−1"]}}, "charge_transition_levels_eV": {"bare": {"+2/+1": {"HSE06": 1.1, "HISS": 1.26, "TASK": 0.84, "r²SCAN": 0.74}, "+1/0": {"HSE06": 1.86, "HISS": 2.17, "TASK": 1.69, "r²SCAN": 1.49}, "0/−1": {"HSE06": 2.46, "HISS": 2.89, "TASK": 2.21, "r²SCAN": 1.82}, "−1/−2": {"HSE06": 2.92, "HISS": 3.02, "TASK": 1.37, "r²SCAN": 2.23}, "−2/−3": {"HSE06": 3.1, "HISS": 3.61, "TASK": 2.78, "r²SCAN": 2.7}}, "passivated": {"+1/0": {"HSE06": -0.23, "HISS": -0.08, "TASK": -0.87}, "0/−1": {"HSE06": 1.48, "HISS": 1.93, "TASK": 1.13, "r²SCAN": 1.14}}}, "agreement_of_the_functionals": {"spread_of_the_binding_energy_at_mid-gap": "0.55 eV, or 5% of HSE06's binding energy", "all_give_the_reaction_with_the_elements_one_sign": true}, "bare_at_mid-gap_in_HSE06": [{"charge": "+1", "net_spin_moment_mu_B": 1, "atoms": [{"atom": "C158", "bonds_angstrom": {"C130": 1.533, "Si185": 1.869, "Si157": 1.907, "Si151": 1.915}, "bond_angles_degrees": [101.7, 105.9, 105.9, 108.4, 113.8, 119.7], "iao_charge": -0.85, "iao_charge_in_the_clean_stack": -1.15}, {"atom": "C140", "bonds_angstrom": {"C130": 1.566, "Si159": 1.9, "Si127": 1.913, "Si133": 1.967}, "bond_angles_degrees": [103.5, 105.5, 105.9, 105.9, 109.0, 125.5], "iao_charge": -0.77, "iao_charge_in_the_clean_stack": -1.09}, {"atom": "C126", "bonds_angstrom": {"C130": 1.55, "Si119": 1.901, "Si107": 1.908, "Si125": 1.946}, "bond_angles_degrees": [101.1, 104.0, 105.2, 106.9, 117.3, 121.0], "iao_charge": -0.76, "iao_charge_in_the_clean_stack": -1.06}, {"atom": "C130", "bonds_angstrom": {"C158": 1.533, "C126": 1.55, "C140": 1.566}, "bond_angles_degrees": [117.0, 117.2, 122.9], "iao_charge": -0.04, "iao_charge_in_the_clean_stack": -1.07}, {"atom": "Si113", "bonds_angstrom": {"C118": 1.875, "C98": 1.875, "C114": 1.932}, "bond_angles_degrees": [105.9, 106.9, 110.8], "iao_charge": 0.72, "iao_charge_in_the_clean_stack": 1.05}, {"atom": "Si129", "bonds_angstrom": {"C136": 1.845, "C116": 1.886, "C148": 1.961}, "bond_angles_degrees": [103.7, 106.8, 109.9], "iao_charge": 0.75, "iao_charge_in_the_clean_stack": 1.04}, {"atom": "Si145", "bonds_angstrom": {"O242": 1.57, "C146": 1.799, "C150": 1.82}, "bond_angles_degrees": [109.5, 125.2, 125.2], "iao_charge": 1.39, "iao_charge_in_the_clean_stack": 1.3}], "distances_across_the_defect_angstrom": {"C158–C130": 1.53, "C126–C130": 1.55, "C140–C130": 1.57, "C158–C126": 2.63, "C158–C140": 2.64, "C140–C126": 2.74}, "new_bonds_angstrom": {"C126–C130": 1.55, "C130–C140": 1.57, "C130–C158": 1.53}, "broken_bonds_angstrom": {"Si113–C130": 3.4, "Si129–C130": 3.45, "C130–Si145": 4.0}, "largest_move_of_a_host_atom_angstrom": {"within 5 Å": 2.39, "beyond": 0.15}, "hirshfeld_spins": {"C130": 0.47}, "hyperfine_couplings_MHz": [{"atom": "C130", "isotope": "C-13", "isotropic": 120.0, "principal_values": [56.7, 56.9, 246.4]}, {"atom": "Si151", "isotope": "Si-29", "isotropic": -91.0, "principal_values": [-102.4, -85.8, -84.9]}, {"atom": "Si119", "isotope": "Si-29", "isotropic": -85.3, "principal_values": [-94.7, -81.4, -79.7]}, {"atom": "C140", "isotope": "C-13", "isotropic": -25.2, "principal_values": [-27.1, -25.2, -23.3]}], "localised_orbitals": [{"eV": 0.9, "spin": "up", "filling": 1.0, "share_on_the_near_atoms": 0.78, "largest_shares": {"C130": 0.35, "C126": 0.07, "C158": 0.06}}, {"eV": 2.88, "spin": "down", "filling": 0.0, "share_on_the_near_atoms": 0.69, "largest_shares": {"C130": 0.31, "Si151": 0.05}}], "included_correction_for_periodic_images_eV": 0.09}], "passivated_in_HSE06": [{"charge": "+1", "net_spin_moment_mu_B": 0, "atoms": [{"atom": "H248", "bonds_angstrom": {"C140": 1.084}, "iao_charge": 0.15}, {"atom": "H249", "bonds_angstrom": {"C126": 1.084}, "iao_charge": 0.15}, {"atom": "H250", "bonds_angstrom": {"C130": 1.084}, "iao_charge": 0.15}, {"atom": "C158", "bonds_angstrom": {"O197": 1.642, "Si157": 1.836, "Si151": 1.915, "Si185": 1.92}, "bond_angles_degrees": [59.9, 104.9, 105.8, 116.1, 116.9, 127.1], "iao_charge": -0.7, "iao_charge_in_the_clean_stack": -1.15}, {"atom": "C140", "bonds_angstrom": {"H248": 1.084, "Si159": 1.853, "Si133": 1.883, "Si127": 1.892}, "bond_angles_degrees": [103.1, 104.5, 109.3, 111.8, 112.4, 114.7], "iao_charge": -0.99, "iao_charge_in_the_clean_stack": -1.09}, {"atom": "C126", "bonds_angstrom": {"H249": 1.084, "Si125": 1.858, "Si119": 1.859, "Si107": 1.876}, "bond_angles_degrees": [104.0, 107.0, 108.5, 111.5, 112.1, 113.1], "iao_charge": -0.98, "iao_charge_in_the_clean_stack": -1.06}, {"atom": "C130", "bonds_angstrom": {"H250": 1.084, "Si129": 1.874, "Si113": 1.875, "Si145": 1.888}, "bond_angles_degrees": [102.5, 104.3, 108.0, 111.1, 112.7, 117.2], "iao_charge": -0.99, "iao_charge_in_the_clean_stack": -1.07}], "distances_across_the_defect_angstrom": {"C140–C130": 3.32, "C140–C126": 3.36, "C126–C130": 3.42, "C158–C140": 3.56, "C158–C130": 3.57, "C158–C126": 3.58}, "new_bonds_angstrom": {"C126–H249": 1.08, "C130–H250": 1.08, "C140–H248": 1.08, "C158–O197": 1.64}, "largest_move_of_a_host_atom_angstrom": {"within 5 Å": 0.79, "beyond": 0.27}, "localised_orbitals": [{"eV": 3.09, "spin": "both", "filling": 0.0, "share_on_the_near_atoms": 0.49, "largest_shares": {"C158": 0.2, "O197": 0.14, "Si151": 0.06, "Si157": 0.05}}], "included_correction_for_periodic_images_eV": 0.09}, {"charge": "0", "net_spin_moment_mu_B": 1, "atoms": [{"atom": "H248", "bonds_angstrom": {"C140": 1.082}, "iao_charge": 0.16}, {"atom": "H249", "bonds_angstrom": {"C158": 1.09}, "iao_charge": 0.17}, {"atom": "H250", "bonds_angstrom": {"C130": 1.082}, "iao_charge": 0.16}, {"atom": "C158", "bonds_angstrom": {"H249": 1.09, "Si151": 1.861, "Si157": 1.862, "Si185": 1.87}, "bond_angles_degrees": [98.1, 102.7, 111.3, 113.6, 114.3, 115.2], "iao_charge": -1.07, "iao_charge_in_the_clean_stack": -1.15}, {"atom": "C140", "bonds_angstrom": {"H248": 1.082, "Si159": 1.866, "Si127": 1.87, "Si133": 1.875}, "bond_angles_degrees": [100.0, 108.0, 108.5, 111.6, 113.6, 114.0], "iao_charge": -1.0, "iao_charge_in_the_clean_stack": -1.09}, {"atom": "C126", "bonds_angstrom": {"Si119": 1.845, "Si107": 1.848, "Si125": 1.851}, "bond_angles_degrees": [115.1, 115.2, 115.8], "iao_charge": -0.86, "iao_charge_in_the_clean_stack": -1.06}, {"atom": "C130", "bonds_angstrom": {"H250": 1.082, "Si113": 1.859, "Si129": 1.878, "Si145": 1.894}, "bond_angles_degrees": [103.0, 104.8, 105.4, 112.7, 113.6, 115.9], "iao_charge": -1.0, "iao_charge_in_the_clean_stack": -1.07}], "distances_across_the_defect_angstrom": {"C158–C126": 3.26, "C158–C140": 3.27, "C158–C130": 3.31, "C140–C130": 3.32, "C140–C126": 3.4, "C126–C130": 3.48}, "new_bonds_angstrom": {"C130–H250": 1.08, "C140–H248": 1.08, "C158–H249": 1.09}, "largest_move_of_a_host_atom_angstrom": {"within 5 Å": 0.23, "beyond": 0.06}, "hirshfeld_spins": {"C126": 0.56}, "hyperfine_couplings_MHz": [{"atom": "C126", "isotope": "C-13", "isotropic": 84.5, "principal_values": [21.2, 21.2, 211.1]}, {"atom": "Si107", "isotope": "Si-29", "isotropic": 32.0, "principal_values": [31.0, 31.2, 33.7]}, {"atom": "Si119", "isotope": "Si-29", "isotropic": 31.7, "principal_values": [30.6, 31.1, 33.4]}, {"atom": "Si125", "isotope": "Si-29", "isotropic": 30.9, "principal_values": [29.9, 30.4, 32.5]}], "localised_orbitals": [{"eV": 1.97, "spin": "down", "filling": 0.0, "share_on_the_near_atoms": 0.75, "largest_shares": {"C126": 0.49}}], "included_correction_for_periodic_images_eV": 0.0}, {"charge": "−1", "net_spin_moment_mu_B": 0, "atoms": [{"atom": "H248", "bonds_angstrom": {"C140": 1.087}, "iao_charge": 0.18}, {"atom": "H249", "bonds_angstrom": {"C158": 1.1}, "iao_charge": 0.19}, {"atom": "H250", "bonds_angstrom": {"C130": 1.085}, "iao_charge": 0.18}, {"atom": "C158", "bonds_angstrom": {"H249": 1.1, "Si185": 1.853, "Si151": 1.853, "Si157": 1.858}, "bond_angles_degrees": [96.9, 100.1, 112.1, 113.8, 115.8, 116.0], "iao_charge": -1.1, "iao_charge_in_the_clean_stack": -1.15}, {"atom": "C140", "bonds_angstrom": {"H248": 1.087, "Si159": 1.855, "Si133": 1.865, "Si127": 1.872}, "bond_angles_degrees": [97.2, 109.4, 109.5, 111.6, 113.3, 114.4], "iao_charge": -1.01, "iao_charge_in_the_clean_stack": -1.09}, {"atom": "C126", "bonds_angstrom": {"Si107": 1.799, "Si119": 1.799, "Si125": 1.805}, "bond_angles_degrees": [111.4, 111.8, 112.1], "iao_charge": -1.22, "iao_charge_in_the_clean_stack": -1.06}, {"atom": "C130", "bonds_angstrom": {"H250": 1.085, "Si113": 1.857, "Si129": 1.876, "Si145": 1.881}, "bond_angles_degrees": [101.7, 103.5, 107.5, 111.9, 113.9, 116.5], "iao_charge": -1.01, "iao_charge_in_the_clean_stack": -1.07}], "distances_across_the_defect_angstrom": {"C158–C126": 3.16, "C158–C140": 3.27, "C140–C126": 3.29, "C158–C130": 3.31, "C140–C130": 3.31, "C126–C130": 3.37}, "new_bonds_angstrom": {"C130–H250": 1.08, "C140–H248": 1.09, "C158–H249": 1.1}, "largest_move_of_a_host_atom_angstrom": {"within 5 Å": 0.17, "beyond": 0.08}, "localised_orbitals": [{"eV": 1.11, "spin": "both", "filling": 1.0, "share_on_the_near_atoms": 0.72, "largest_shares": {"C126": 0.45}}], "included_correction_for_periodic_images_eV": 0.07, "near_atoms_angstrom": {"H248": [-0.11, 0.89, -0.27], "H250": [0.88, -0.38, -0.08], "H249": [-0.78, -0.49, 0.4], "C158": [-1.05, -0.74, 1.44], "C140": [-0.04, 1.96, -0.12], "C130": [1.91, -0.72, -0.05], "C126": [-1.01, -0.74, -1.72], "Si185": [0.02, 0.02, 2.75], "Si159": [-0.98, 2.43, 1.41], "Si133": [1.75, 2.47, -0.11], "Si145": [2.7, 0.03, 1.48], "Si151": [-2.75, 0.01, 1.41], "Si129": [1.7, -2.58, -0.06], "Si113": [2.62, -0.09, -1.65], "Si157": [-1.04, -2.59, 1.35], "Si127": [-0.95, 2.47, -1.67], "Si107": [-0.11, -0.1, -3.13], "O242": [1.63, -0.22, 2.68], "Si119": [-2.69, -0.1, -1.66], "O230": [-0.29, 1.63, 2.71], "Si125": [-0.99, -2.54, -1.66], "C138": [-3.62, -0.72, -0.09], "C144": [-1.91, -3.25, -0.12]}}], "hydrogen's_vibrations_in_r²SCAN": {"charge": "−1", "stretches_with_only_that_bond's_atoms_moving_per_cm": [{"bond": "C130–H250", "length_angstrom": 1.084, "with_H": {"harmonic": 3159, "anharmonic_fundamental": 3041}, "with_D": {"harmonic": 2320, "anharmonic_fundamental": 2256}}], "harmonic_modes_of_its_H_with_all_other_atoms_held_per_cm": [795, 853, 860, 1011, 1061, 1064, 2812, 3001, 3071], "their_zero_point_energy_eV": {"H": 0.901, "D": 0.637}}, "higher_forms_with_the_passivant": {"charge 0": {"r²SCAN": [{"eV_higher": 0.03, "net_spin_moment_mu_B": 1, "new_bonds_angstrom": {"C126–H249": 1.09, "C130–H250": 1.08, "C140–H248": 1.08}}]}, "charge −1": {"r²SCAN": [{"eV_higher": 0.19, "net_spin_moment_mu_B": 0, "new_bonds_angstrom": {"C126–H249": 1.09, "C130–H250": 1.09, "C158–H248": 1.09}}, {"eV_higher": 0.24, "net_spin_moment_mu_B": 0, "new_bonds_angstrom": {"C126–H250": 1.09, "C140–H249": 1.09, "C158–H248": 1.08}}]}}, "charges_tried_and_not_held_with_the_passivant": {"r²SCAN": {"+3": "a hole lay in the stack's own filled states, wholly or in part", "+2": "a hole lay in the stack's own filled states, wholly or in part", "+1": "a hole lay in the stack's own filled states, wholly or in part"}}, "run_times": ["r²SCAN relaxation in our DFT code, 62 runs (246 to 248 atoms): 31 to 352 s each on 16 vCPUs (AMD EPYC, Intel Xeon).", "search of the defect's forms with the learned potential PET-MAD, 6 runs (246 to 249 atoms): 324 to 766 s each on 16 vCPUs (AMD EPYC, Intel Xeon).", "r²SCAN single point with a search for lower states in our DFT code, 12 runs (246 to 248 atoms): 78 to 534 s each on 16 vCPUs (AMD EPYC).", "r²SCAN rough single points on the proposed forms in our DFT code, 17 runs (246 to 249 atoms): 19 to 162 s each on 16 vCPUs (AMD EPYC, Intel Xeon).", "relaxations with a learned potential, and not DFT, 26 runs (246 to 249 atoms): 4 to 15 s each on one shared H100.", "HSE06 relaxation in our DFT code (247 atoms): 183 s on 16 vCPUs (AMD EPYC).", "HSE06 single point with a search for lower states in our DFT code, 5 runs (246 to 248 atoms): 27 to 54 s each on one H200.", "HSE06 relaxation in our DFT code, 11 runs (246 to 248 atoms): 12 to 36 s each on one H200.", "HSE06 relaxation in our DFT code, 8 runs (246 to 249 atoms): 14 to 30 s each on one H100.", "HSE06 single point with a search for lower states in our DFT code, 8 runs (246 to 249 atoms): 26 to 37 s each on one H100.", "HISS single point with a search for lower states in our DFT code, 5 runs (246 to 247 atoms): 40 to 66 s each on one H200.", "HISS single point with a search for lower states in our DFT code, 5 runs (246 to 249 atoms): 42 to 58 s each on one H100.", "TASK single point with a search for lower states in our DFT code, 7 runs (246 to 247 atoms): 69 to 398 s each on 16 vCPUs (AMD EPYC, Intel Xeon).", "r²SCAN relaxation in our DFT code, 33 runs (249 atoms): 10 to 22 s each on one H100.", "r²SCAN single point with a search for lower states in our DFT code, 11 runs (249 atoms): 12 to 24 s each on one H100.", "TASK single point with a search for lower states in our DFT code, 3 runs (249 atoms): 10 to 12 s each on one H100.", "r²SCAN displacements of hydrogen in our DFT code (249 atoms): 771 s on 16 vCPUs (Intel Xeon)."]}